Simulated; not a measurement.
{"formula": "NaTiSe2", "space_group": "R-3m", "property": "magnetocrystalline anisotropy and orbital moments", "method": {"name": "r²SCAN with spin–orbit coupling, in the projected form, by second variation, summed by tetrahedra", "program": "dft", "known_error": "On 20 ferromagnetic metals in our tests, given their measured structures and orders, it had the measured easy direction for 16 and the anisotropy constant within a factor of two for 10, but another order can reverse its sign. r²SCAN has no unique form for spins that can tilt. On 60 random magnets with small cells, in the DFT code but with smearing, older PAW data and coarser k-meshes, the spin–orbit part in its multicollinear form, which we trust less, differed from the projected form's by a median of 21%, and had the other sign for 6. In the projected form, second variation came within 10% of self-consistent runs for 56 of the 58 of those that had both."}, "notes": ["The anisotropy is for 0 K, and includes the dipolar energy. We haven't tested the orbital moments against measurements.", "The remaining notes are on the crystal's structure and ground state.", "Without a U, r²SCAN can turn an insulating sulfide or selenide with moments into a metal, as r²SCAN did GaV₄S₈ in our tests, though most such metals had no gap in HSE06 either.", "r²SCAN can give a metal moments that are too large, or that the real one lacks, and can choose the wrong order."], "caution": "The crystal's structure or ground state is in some doubt; see the notes after the results.", "structure": {"cell": {"a": 3.766, "c": 20.724}, "sites": [["Na", "3a", 0, 0, 0], ["Ti", "3b", 0, 0, 0.5], ["Se", "6c", 0, 0, 0.2381]], "relaxed_in": "r²SCAN", "starting_structure": "a calculated one from the Materials Cloud three-dimensional crystals database, as copied in the data set Massive Atomic Diversity"}, "values": {"anisotropy_constant_MJ_per_m3": 0.1, "anisotropy_energy_meV_per_magnetic_atom": 0.055, "easy_axis": "c", "direction_is_clear_of_the_k_point_error": true, "orbital_moments_μB": {"spins along c": {"Ti": -0.021, "Se": 0.004}, "spins along a": {"Ti": -0.021, "Se": 0.002}}}, "ground_state": {"method": "r²SCAN", "program": "dft", "energy_above_hull_meV_per_atom": 0, "magnetic_order": "antiferromagnetic", "kind_of_order_is_decided_in_this_method": false}, "notes_on_the_results": {"notes": ["In the calculated order, spins are parallel out to 6.52 Å, and opposed in all of the Ti–Ti pairs at 7.24 Å and in none at 7.53 Å. The real crystal's pattern can be another.", "Spin–orbit coupling is added to the collinear state by second variation. In r²SCAN the spin moments within atomic spheres are Ti ±0.84, Se ±0.03 μB.", "The easy axis is c. Spins at right angles to it, along a, cost 0.055 meV per magnetic atom more, so K = 0.104 MJ/m³, to within about 0.003 from the k-points and how they are summed.", "In meV per magnetic atom, the energy along a less that along c is made of +0.066 from spin–orbit coupling in second variation with smearing, −0.003 from removing the smearing and −0.008 from the dipolar fields between the atoms (without a sample's shape). Half the change in each element's spin–orbit energy is Na +0.000, Ti +0.022, Se +0.041. That splits what two elements cause together equally between them, and would add up to the first part if second order were exact.", "Orbital moments are means over a site's atoms, projected on orthogonalised (Löwdin) atomic orbitals, in second variation, and positive where parallel to the atom's spin.", "The dipolar part is summed over the spin density of the run without spin–orbit coupling. It leaves out each atom's field on itself, taking an atom to be all the points that lie nearest to it.", "In its projected form, r²SCAN sees the spin density only along the direction that is being tested, so a tilt of the spins away from that direction has no exchange field.", "The finest k-mesh has 2,048 points. The directions' energies are summed on it by tetrahedra, which have no smearing but converge more slowly with the k-mesh. The density, the spin and orbital moments and the elements' shares have a Gaussian smearing of 0.1 eV. The PAW data and the cutoff, of 495 eV, are the defaults of the DFT code.", "The remaining notes are on the crystal's structure and ground state.", "The magnetic order is undecided, since the lowest states are too close to rank with confidence.", "The Ti ions lie on a symmetry axis and, by a rough count from the net moment, may have their d level partly filled, and no run started from a Jahn–Teller distortion that alternates from ion to ion. So r²SCAN could have missed a gap that needs such a distortion, or an order of the orbitals or charges."]}, "run_times": {"this_property": ["r²SCAN single point (8 atoms, 256 k-points, spin-polarised): 10 s on 4 vCPUs (Intel Xeon).", "NumPy and SciPy, dipolar sum over the spin density: 3 s on 4 vCPUs (Intel Xeon).", "r²SCAN single point with force-theorem magnetic anisotropy, continued from the converged state, 2 runs (8 atoms, 256 k-points, spin-polarised): 28 s and 88 s (2,048-point k-mesh for the non-self-consistent bands) on 4 vCPUs (Intel Xeon).", "Together these used 8.6 vCPU-minutes."]}}